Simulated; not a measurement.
{"formula": "C14H26N4O10", "space_group": "P-1", "property": "band gap", "method": {"name": "HSE06, without phonons or spin–orbit coupling, but for the values that name the coupling", "program": "dft", "known_error": "In our tests on crystals of molecules or rare-gas atoms, HSE06's gap was 2 to 4.6 eV narrower than our G₀W₀'s and 3.8 narrower than one measured band gap, though 0.3 above one edge of absorption."}, "notes": ["Coordinates of k are in the reciprocal axes of the conventional cell."], "values": {"band_gap_eV": 4.39, "gap_type": "indirect, but nearly direct", "valence_top_at": "zone-boundary point k = (0, 0.5, 0)", "conduction_bottom_at": "zone-boundary point k = (0.5, 0, −0.5)", "least_direct_gap_eV": 4.41, "least_direct_gap_at": "zone-boundary point k = (0.5, 0, −0.5)", "band_gap_with_spin_orbit_eV": 4.39}, "structure": {"cell": {"a": 6.405, "b": 8.132, "c": 9.772, "alpha": 112.59, "beta": 105.62, "gamma": 96.16}, "sites": [["C", "2i", 0.0664, 0.3767, 0.2944], ["C", "2i", 0.083, 0.0654, 0.664], ["C", "2i", 0.1038, 0.8872, 0.4083], ["C", "2i", 0.1173, 0.5981, 0.8252], ["C", "2i", 0.1642, 0.1472, 0.8411], ["C", "2i", 0.1883, 0.9502, 0.5713], ["C", "2i", 0.3824, 0.8872, 0.6449], ["H", "2i", -0.0006, 0.28, 0.3332], ["H", "2i", 0.0501, 0.5179, 0.8777], ["H", "2i", 0.1465, 0.5088, 0.3962], ["H", "2i", 0.1868, 0.7999, 0.3368], ["H", "2i", 0.1764, 0.2008, 0.1199], ["H", "2i", 0.1738, 0.8442, 0.0257], ["H", "2i", 0.2261, 0.5254, 0.7681], ["H", "2i", 0.3106, 0.8589, 0.9042], ["H", "2i", 0.3354, 0.4155, 0.2233], ["H", "2i", 0.3449, 0.2648, 0.307], ["H", "2i", 0.4025, 0.7591, 0.0197], ["H", "2i", 0.4631, 0.3341, 0.8018], ["H", "2i", 0.4837, 0.7162, 0.3592], ["O", "2i", 0.0528, 0.0801, 0.9037], ["O", "2i", 0.3273, 0.2851, 0.9152], ["O", "2i", 0.4319, 0.9258, 0.7893], ["O", "2i", 0.4338, 0.6325, 0.2473], ["O", "2i", 0.4827, 0.7945, 0.5587], ["N", "2i", 0.2418, 0.3086, 0.2317], ["N", "2i", 0.2583, 0.7766, 0.9534]], "relaxed_in": "r²SCAN+rVV10", "starting_structure": "a measured one from the Crystallography Open Database"}, "ground_state": {"method": "r²SCAN+rVV10", "program": "dft", "energy_above_hull_meV_per_atom": 107, "band_gap_eV": 3.41, "magnetic_order": "none"}, "notes_on_the_results": {"notes": ["Spin–orbit coupling doesn't change the gap in r²SCAN on this structure, and so is taken not to change HSE06's."]}, "run_times": {"this_property": ["HSE06 single point with band energies (54 atoms, 12 k-points, bands at 5 k-points): 22 s on 16 vCPUs (AMD EPYC).", "r²SCAN single point, 2 runs (54 atoms): 8 s (96 k-points) and 10 s (36 k-points) on 16 vCPUs (AMD EPYC).", "r²SCAN single point with band energies, 2 runs (54 atoms, 36 k-points): 8 s (bands at 53 k-points) and 18 s (bands at 117 k-points) on 16 vCPUs (AMD EPYC).", "r²SCAN+SOC single point with band energies (54 atoms, 36 k-points, with a search for the band edges over many further k-points): 20 s on 16 vCPUs (AMD EPYC).", "Together these used 23 vCPU-minutes.", "Of these, the runs added for a study of the band edges with spin–orbit coupling (methods run: r²SCAN, r²SCAN+SOC) used 17 vCPU-minutes.", "A calculation may also rest on runs that weren't added for it."]}}